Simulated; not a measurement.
{"formula": "LaY2Pd", "space_group": "Cmcm", "property": "Bader charges", "method": {"name": "r²SCAN, with Bader's analysis of the density", "program": "our DFT code", "known_error": "In our tests on over 100 crystals, our DFT code's and VASP's mean charges of an element differed by 0.01 e in the median, and by about 0.3 e at most, in perchlorates, where our DFT code's match a calculation with all the electrons."}, "notes": ["A Bader charge is not an oxidation state: in a salt it's usually smaller, and in an alloy it also counts how the atoms share the space.", "Our own script averages the atoms' charges, and gives any maximum of the density on a bond between two like atoms of a non-metal or metalloid to those atoms.", "Electrons between the atoms, as in an electride, count as an atom's unless the density has a maximum there.", "The remaining notes are on the crystal's structure and ground state.", "r²SCAN can give a metal moments that are too large, or that the real one lacks, and can choose the wrong order."], "values": {"mean_charges_e": {"La": 0.59, "Y": 0.91, "Pd": -2.41}, "mean_basin_volumes_Å3": {"La": 32.7, "Y": 25.4, "Pd": 35.8}}, "structure": {"cell": {"a": 3.8, "b": 12.723, "c": 9.863}, "sites": [["La", "4c", 0, 0.0735, 0.25], ["Y", "8f", 0, 0.3577, 0.0664], ["Pd", "4c", 0, 0.7614, 0.25]], "relaxed_in": "r²SCAN", "starting_structure": "a calculated one from the Alexandria database"}, "ground_state": {"method": "r²SCAN", "program": "our DFT code", "energy_above_hull_meV_per_atom": 34, "magnetic_order": "ferromagnetic", "kind_of_order_is_decided_in_this_method": false}, "notes_on_the_results": {"notes": ["The remaining notes are on the crystal's structure and ground state.", "Another structure of this formula, one from Alexandria in space group Pnma, lies 22 meV per atom below the crystal."]}, "run_times": {"this_property": ["Our DFT code, r²SCAN single point with Bader charges (8 atoms, 432 k-points, spin-polarised): 80 s on 16 vCPUs (Intel Xeon)."]}}